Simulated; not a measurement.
{"formula": "Ti3VC2", "space_group": "Imma", "property": "surface energy and work function", "of": {"face": "(1 1 0)", "terminations": ["Ti, with TiVC at 0.22 Å beneath it as cut", "C, with Ti at 0.95 Å beneath it as cut"]}, "method": {"name": "r²SCAN on a slab", "program": "dft", "known_error": "In our r²SCAN tests on four faces of Fe and Ni, work functions were 0.25 to 1.0 eV too low, and Fe's mean surface energy matched measurement; other magnets' are untested."}, "notes": ["The slab was started in the crystal's magnetic order, and no other was tried at the face.", "The surface stress is rough: in our test on one face of a metal, it went from 0.8 to 1.9 N/m with the mesh and the thickness.", "The moments are sizes, for each element's outermost atoms, however deep those lie. Each is within a sphere whose radius is about 0.4 of its atom's shortest bond, so a change in that bond at the face changes the value by that alone.", "The cut breaks 21.6 Ti–Ti (2.90 to 3.08 Å), 18.5 Ti–V (2.94 to 3.08 Å), 12.4 Ti–C (2.09 to 2.12 Å) and 3.1 V–C (2.04 Å) bonds per nm², for the two new faces together.", "The slab's two sides differ, so its energy and stress are their means, and any pair of numbers is in the order of the terminations.", "The slab is bare and stoichiometric. A learned potential (PET-OMat) chose its cut and starting positions, from which r²SCAN relaxed it, with its middle held. A reconstruction may have been missed, and no other thickness was tried."], "caution": "The crystal's structure or ground state is in some doubt; see the notes after the results.", "values": {"mean_surface_energy_J_per_m2": 2.69, "work_function_eV": [3.99, 4.5], "mean_tensile_surface_stress_averaged_over_directions_N_per_m": 0.7, "outer_atoms_move_out_from_slab_middle_A": [{"Ti": -0.08}, {"C": -0.34}], "moment_within_spheres_of_topmost_atoms_μB": [{"V": 1.22}, {"V": 0.46}], "their_moment_within_spheres_in_the_crystal_μB": [{"V": 0.47}, {"V": 0.47}]}, "structure": {"cell": {"a": 6.159, "b": 7.133, "c": 6.87}, "sites": [["Ti", "4e", 0, 0.25, 0.0434], ["Ti", "8g", 0.25, 0.5468, 0.25], ["V", "4e", 0, 0.25, 0.4451], ["C", "4c", 0.25, 0.25, 0.25], ["C", "4e", 0, 0.25, 0.7387]], "relaxed_in": "r²SCAN", "starting_structure": "a calculated one from the Alexandria database", "slab": {"atoms": 36, "thickness_A": 14.0, "surface_cell": {"a": 5.83, "b": 5.83, "gamma": 72.2}}}, "ground_state": {"method": "r²SCAN", "program": "dft", "energy_above_hull_meV_per_atom": 66, "magnetic_order": "antiferromagnetic"}, "notes_on_the_results": {"notes": ["Another cut of this face gives 2.58 J/m².", "The remaining notes are on the crystal's structure and ground state.", "Only some starts reach its moments, and DFT often gives such a metal moments that the real one lacks, so this one's may not be real."]}, "run_times": {"this_property": ["The learned potential PET-OMat, first guess at the structure, which DFT may not use (12 atoms): 10 s on 4 vCPUs (AMD EPYC).", "The learned potential PET-OMat, screening and relaxations of candidate slabs, 4 runs (at most 96 atoms): from 62 s (1 face) to 4.9 min (13 faces) on 16 vCPUs, summing to 8.6 min.", "r²SCAN relaxation in a fixed cell, 4 runs (spin-polarised, cell with vacuum): from 2.9 min (36 atoms, 36 k-points, 5 steps) to 27 min (72 atoms, 28 k-points, 11 steps) on 16 vCPUs (AMD EPYC), summing to 37 min.", "r²SCAN single point, 8 runs (spin-polarised): from 73 s (12 atoms, 1,400 k-points) to 7.6 min (72 atoms, 50 k-points, cell with vacuum) on 16 vCPUs (AMD EPYC), summing to 24 min.", "Together these used 19 vCPU-hours.", "These runs were for 4 cuts of its faces together."]}}